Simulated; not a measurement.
{"formula": "MgAl2C2", "space_group": "P-3m1", "property": "phonon spectrum", "method": {"name": "harmonic phonons by finite displacements in r²SCAN", "program": "The DFT code for the forces and phonopy 4.13 for the interpolation, with our own scripts for the force constants and sums", "known_error": "In our tests of r²SCAN on insulators without moments, the highest optical frequency at Γ, without any longitudinal shift, was typically 1.3% from the measured one (91 crystals) and the entropy at 298 K 1.2% (62), with nine in ten within about 6 and 4%, but one soft polar mode was 30% too low."}, "notes": ["The force constants are from frozen waves at 13 distinct wavevectors, on a superlattice that is at least 13 Å across.", "The LO–TO splitting is from Born charges and ε∞ found by perturbation theory with r²SCAN.", "The optical frequencies at Γ are without the shift of the longitudinal modes.", "The sums over the modes are given whether or not the crystal survives to each temperature, and leave out anharmonicity and thermal expansion.", "An instability between the calculated wavevectors could be missed, as could a weak one to a uniform strain.", "The Debye temperature is that of a Debye spectrum with the same mean frequency, and can lie far from the usual one, which rests on the sound waves.", "The dispersion's lines are in the reciprocal axes of the conventional cell, and run from Γ up to the wave that doubles the primitive cell. A point with * is interpolated, which is least sure for the lowest branches, and can make a real mode imaginary. At ζ = 0 the longitudinal modes have their shift for that direction.", "The remaining notes are on the crystal's structure and ground state.", "The gap in r²SCAN is typically 20 to 30% too narrow, by our tests."], "values": {"has_imaginary_modes": false, "highest_frequency_cm-1": 839, "optical_frequencies_at_gamma_cm-1": [220, 220, 287, 314, 314, 388, 499, 586, 653, 653, 658, 658], "highest_longitudinal_frequency_at_gamma_cm-1": 839, "frequencies_at_zone_boundary_cm-1": {"A": [126, 126, 172, 172, 221, 276, 325, 325, 453, 595, 642, 649, 649, 661, 661], "L": [146, 169, 246, 282, 319, 358, 385, 392, 449, 512, 610, 648, 658, 706, 722], "M": [201, 206, 227, 234, 298, 365, 392, 398, 494, 527, 542, 639, 663, 712, 730]}, "dispersion_cm-1": {"(ζ, 0, 0)": {"ζ = 0": [0, 0, 0, 220, 256, 287, 314, 314, 388, 499, 586, 653, 653, 658, 839], "ζ = 1/8*": [77, 90, 155, 217, 251, 293, 332, 345, 390, 478, 580, 650, 660, 677, 829], "ζ = 1/4": [153, 155, 225, 232, 281, 318, 353, 365, 403, 491, 560, 646, 661, 704, 805], "ζ = 3/8*": [186, 205, 222, 232, 305, 356, 364, 390, 458, 530, 538, 641, 662, 704, 766], "ζ = 1/2": [201, 206, 227, 234, 298, 365, 392, 398, 494, 527, 542, 639, 663, 712, 730]}, "(ζ, ζ, 0)": {"ζ = 0": [0, 0, 0, 220, 256, 287, 314, 314, 388, 499, 586, 653, 653, 658, 839], "ζ = 1/6*": [129, 214, 224, 241, 302, 325, 348, 389, 408, 496, 552, 656, 665, 701, 791], "ζ = 1/4": [165, 197, 206, 317, 337, 341, 390, 433, 451, 512, 524, 662, 684, 693, 751], "ζ = 1/3*": [183, 188, 188, 330, 330, 375, 438, 438, 458, 505, 505, 682, 682, 692, 736], "ζ = 1/2": [201, 206, 227, 234, 298, 365, 392, 398, 494, 527, 542, 639, 663, 712, 730]}, "(0, 0, ζ)": {"ζ = 0": [0, 0, 0, 220, 220, 314, 314, 388, 431, 586, 643, 653, 653, 658, 658], "ζ = 1/8*": [40, 40, 65, 215, 215, 316, 316, 375, 437, 587, 643, 652, 652, 659, 659], "ζ = 1/4": [77, 77, 128, 201, 201, 320, 320, 344, 445, 591, 643, 651, 651, 660, 660], "ζ = 3/8*": [109, 109, 183, 183, 185, 305, 324, 324, 451, 594, 642, 650, 650, 661, 661], "ζ = 1/2": [126, 126, 172, 172, 221, 276, 325, 325, 453, 595, 642, 649, 649, 661, 661]}}, "density_of_states": {"bin_width_cm-1": 50, "percent_of_modes": [0, 1, 3, 10, 10, 6, 11, 11, 7, 6, 6, 4, 2, 13, 8, 3, 0]}, "mean_frequency_cm-1": 434, "mean_frequency_by_element_cm-1": {"Mg": 243, "Al": 394, "C": 568}, "debye_temperature_of_the_mean_frequency_K": 832, "widest_gap_cm-1": 0, "zero_point_energy_meV_per_atom": 80.6, "vibrational_free_energy_meV_per_atom": {"50 K": 81, "100 K": 80, "200 K": 75, "298 K": 64, "600 K": -4, "1000 K": -147}, "vibrational_entropy_J_per_K_mol_atoms": {"50 K": 0.3, "100 K": 2.1, "200 K": 8.0, "298 K": 14.0, "600 K": 28.2, "1000 K": 40.1}, "isochoric_heat_capacity_J_per_K_mol_atoms": {"50 K": 1.0, "100 K": 4.9, "200 K": 12.6, "298 K": 17.3, "600 K": 22.5, "1000 K": 24.0}, "isochoric_specific_heat_at_298_K_J_per_g_K": 0.847, "mean_on_site_force_constant_N_per_m": {"Mg": 98, "Al": 286, "C": 247}, "rms_displacement_along_one_axis_at_298_K_Å": {"Mg": 0.088, "Al": 0.062, "C": 0.066}, "rms_displacement_along_one_axis_at_0_K_Å": {"Mg": 0.057, "Al": 0.044, "C": 0.054}, "rms_displacement_by_axis_at_298_K_Å": {"Mg": {"c": 0.08, "perpendicular to c": 0.091}, "Al": {"c": 0.066, "perpendicular to c": 0.06}, "C": {"c": 0.073, "perpendicular to c": 0.063}}}, "structure": {"cell": {"a": 3.373, "c": 5.785}, "sites": [["Mg", "1a", 0, 0, 0], ["Al", "2d", "1/3", "2/3", 0.3506], ["C", "2d", "1/3", "2/3", 0.7296]], "relaxed_in": "r²SCAN", "starting_structure": "a measured one from the Crystallography Open Database"}, "ground_state": {"method": "r²SCAN", "program": "dft", "energy_above_hull_meV_per_atom": 0, "magnetic_order": "none"}, "notes_on_the_results": {"notes": ["The zone's boundary is listed only where a wave doubles the cell. The softest mode there has 69% of its kinetic energy on Al and 31% on C, and moves the atoms mostly perpendicular to c.", "The spectrum has no gap wider than 6 cm⁻¹."]}, "run_times": {"this_property": ["r²SCAN single point, 7 runs (5 atoms, 576 k-points): 6 to 14 s each on 4 vCPUs (AMD EPYC), summing to 84 s.", "r²SCAN single point, 62 runs: from 7 s (10 atoms, 288 k-points) to 16 s (20 atoms, 144 k-points) on 16 vCPUs (AMD EPYC), summing to 12 min.", "r²SCAN DFPT permittivity and Born charges with their ground state (5 atoms, 196 k-points, further k-points of its own for the field's response): 12 s on 4 vCPUs (AMD EPYC).", "phonopy, phonon spectrum and thermal properties from given force constants (5 atoms): 3 s on 4 vCPUs (AMD EPYC).", "phonopy, phonon density of states from given force constants (5 atoms): 2 s on 4 vCPUs (AMD EPYC).", "phonopy, phonon dispersion from given force constants (5 atoms): 2 s on 4 vCPUs (AMD EPYC).", "Together these used 3.3 vCPU-hours."]}}